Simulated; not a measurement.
{"formula": "NbMnPd6", "space_group": "P4/mmm", "property": "Bader charges", "method": {"name": "r²SCAN, with Bader's analysis of the density", "program": "our DFT code", "known_error": "In our tests on over 100 crystals, our DFT code's and VASP's mean charges of an element differed by 0.01 e in the median, and by about 0.3 e at most, in perchlorates, where our DFT code's match a calculation with all the electrons."}, "notes": ["Sites are numbered by element in the order of the structure's list, and are given only where an element's atoms differ by 0.05 e or more.", "A Bader charge is not an oxidation state: in a salt it's usually smaller, and in an alloy it also counts how the atoms share the space.", "Our own script averages the atoms' charges, and gives any maximum of the density on a bond between two like atoms of a non-metal or metalloid to those atoms.", "Electrons between the atoms, as in an electride, count as an atom's unless the density has a maximum there.", "The remaining notes are on the crystal's structure and ground state.", "r²SCAN can give a metal moments that are too large, or that the real one lacks, and can choose the wrong order."], "caution": "The crystal's structure or ground state is in some doubt; see the notes after the results.", "values": {"mean_charges_e": {"Nb": 1.55, "Mn": 0.93, "Pd": -0.41}, "charges_of_unlike_sites_e": {"Pd1": -0.45, "Pd2": -0.38, "Pd3": -0.41}, "mean_basin_volumes_Å3": {"Nb": 12.5, "Mn": 11.3, "Pd": 16.2}}, "structure": {"cell": {"a": 3.927, "c": 7.829}, "sites": [["Nb", "1a", 0, 0, 0], ["Mn", "1b", 0, 0, 0.5], ["Pd", "1c", 0.5, 0.5, 0], ["Pd", "1d", 0.5, 0.5, 0.5], ["Pd", "4i", 0, 0.5, 0.2455]], "relaxed_in": "r²SCAN", "starting_structure": "a calculated one from the Alexandria database"}, "ground_state": {"method": "r²SCAN", "program": "our DFT code", "energy_above_hull_meV_per_atom": 0, "magnetic_order": "ferromagnetic", "kind_of_order_is_decided_in_this_method": false}, "notes_on_the_results": {"notes": ["The remaining notes are on the crystal's structure and ground state.", "The magnetic order is undecided, since the lowest states are too close to rank with confidence."]}, "run_times": {"this_property": ["Our DFT code, r²SCAN single point with Bader charges (8 atoms, 784 k-points, spin-polarised): 80 s on 4 vCPUs (AMD EPYC)."]}}